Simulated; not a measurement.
{"formula": "CdNiCl4", "space_group": "C2/m", "property": "effective masses", "method": {"name": "r²SCAN+U+rVV10 without spin–orbit coupling or phonons, as the bare bands' conductivity masses, averaged over each edge's carriers at 300 K", "program": "The DFT code and BoltzTraP2 26.3.1"}, "notes": ["The layers lie in the bc plane.", "A carrier's mass is the harmonic mean over directions.", "The distance to the next band is the least at one k-point, among the states within 0.1 eV of the edge.", "The moments are held in their order, which a real crystal may have lost at 300 K. Another order, even of nearly the same energy, can halve or double a heavy mass.", "Values are capped at 50 mₑ. A heavier mass is only rough, and the interpolation's noise can make it far too light.", "These masses can depend strongly on the U, and with the same U two codes differed by a quarter in one of our tests. Real carriers in such a crystal may hop as small polarons, which are left out.", "The remaining notes are on the crystal's structure and ground state.", "In our tests on five chlorides and bromides, the gap in r²SCAN with a U was up to 1.5 eV too narrow.", "r²SCAN+U+rVV10 can choose the wrong magnetic order, or give one to a crystal that really has none."], "caution": "Some of these results are doubtful; see the notes after them.", "structure": {"cell": {"a": 11.726, "b": 3.621, "c": 6.399, "beta": 100.92}, "sites": [["Cd", "2a", 0, 0, 0], ["Ni", "2d", 0, 0.5, 0.5], ["Cl", "4i", 0.1165, 0, 0.3925], ["Cl", "4i", 0.377, 0, 0.1503]], "relaxed_in": "r²SCAN+U+rVV10 (U = 2.4 eV on Ni)", "starting_structure": "a calculated one from the Alexandria database"}, "values": {"electron_mass_mₑ": 6.8, "electron_masses_by_direction_mₑ": {"along b": 2.4, "along a": 42, "normal to the ab plane": "over 50"}, "electron_mass_within_layers_mₑ": 4.8, "electron_density_of_states_mass_mₑ": 14, "effective_density_of_conduction_states_at_300_K_per_cm3": 1.2e+21, "distance_to_the_next_conduction_band_of_its_spin_eV": 0.03, "hole_mass_mₑ": 2.8, "hole_masses_by_direction_mₑ": {"along b": 1.4, "along a": 3.5, "normal to the ab plane": 14}, "hole_mass_within_layers_mₑ": 2.5, "hole_density_of_states_mass_mₑ": 4.7, "effective_density_of_valence_states_at_300_K_per_cm3": 2.6e+20, "distance_to_the_next_valence_band_of_its_spin_eV": 0.01}, "ground_state": {"method": "r²SCAN+U+rVV10", "program": "dft", "energy_above_hull_meV_per_atom": 23, "magnetic_order": "antiferromagnetic"}, "notes_on_the_results": {"notes": ["Electrons: 2.42 mₑ along b, 41.9 along a and over 1000 normal to the ab plane, with a harmonic mean of 6.84. Within the layers the mass runs from 2.42 mₑ along b to 540 along c, with a harmonic mean of 4.82, or 4.61 with the heavier counted as 50. Their density-of-states mass, with all bands and valleys, is 13.5 mₑ. At the edge's own wavevector, the next band of its spin lies 0.13 eV higher. Among the states within 0.1 eV of the edge, that vertical distance falls to about 0.03 eV.", "The magnetic cell is twice as large as the crystal's primitive cell. That folds the bands, so the next band can be the same one, brought from another wavevector."], "on_the_method": {"known_error": "We have no test on magnets or on bands as narrow as its electrons', whose masses depend strongly on the functional and the U, and whose real carriers often hop as small polarons."}}, "run_times": {"this_property": ["r²SCAN+U+rVV10 single point with band energies, 6 runs (12 atoms, 144 k-points, spin-polarised): from 9 s (bands at 1 k-point) to 99 s (bands at 257 k-points) on 16 vCPUs (Intel Xeon), summing to 5.0 min.", "BoltzTraP2, band interpolation and Boltzmann transport (12 atoms, 16 bands, 584 irreducible k-points): 14 s on 4 vCPUs (AMD EPYC).", "Together these used 81 vCPU-minutes."]}}